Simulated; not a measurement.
{"formula": "Sc6Sn2O", "space_group": "Fm-3m", "property": "Bader charges", "method": {"name": "r²SCAN, with Bader's analysis of the density", "program": "our DFT code", "known_error": "In our tests on over 100 crystals, our DFT code's and VASP's mean charges of an element differed by 0.01 e in the median, and by about 0.3 e at most, in perchlorates, where our DFT code's match a calculation with all the electrons."}, "notes": ["A Bader charge is not an oxidation state: in a salt it's usually smaller, and in an alloy it also counts how the atoms share the space.", "Our own script averages the atoms' charges, and gives any maximum of the density on a bond between two like atoms of a non-metal or metalloid to those atoms.", "Electrons between the atoms, as in an electride, count as an atom's unless the density has a maximum there.", "The values leave out spin–orbit coupling.", "The remaining notes are on the crystal's structure and ground state.", "r²SCAN can give a metal moments that are too large, or that the real one lacks, and can choose the wrong order."], "caution": "The crystal's structure or ground state is in some doubt; see the notes after the results.", "values": {"mean_charges_e": {"Sc": 1.1, "Sn": -2.41, "O": -1.59}, "mean_basin_volumes_Å3": {"Sc": 14.4, "Sn": 39.5, "O": 12.7}, "electrons_outside_the_atoms_per_formula_unit": 0.17}, "structure": {"cell": {"a": 8.956}, "sites": [["Sc", "24e", 0.2514, 0, 0], ["Sn", "8c", 0.25, 0.25, 0.25], ["O", "4a", 0, 0, 0]], "relaxed_in": "r²SCAN", "starting_structure": "a calculated one from the Alexandria database"}, "ground_state": {"method": "r²SCAN", "program": "our DFT code", "energy_above_hull_meV_per_atom": 47, "magnetic_order": "ferromagnetic"}, "notes_on_the_results": {"notes": ["The density has maxima away from the nuclei, whose 0.17 electrons per formula unit belong to no atom.", "The remaining notes are on the crystal's structure and ground state.", "Another structure of this formula, one from Alexandria in space group P-3m1, lies 41 meV per atom below the crystal."]}, "run_times": {"this_property": ["Our DFT code, r²SCAN single point with Bader charges (9 atoms, 8×8×8 k-mesh, spin-polarised): 36 s on 4 vCPUs (AMD EPYC)."]}}